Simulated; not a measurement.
{"formula": "Pb2NiNpO8", "space_group": "Cmmm", "property": "magnetic ground state among collinear orders", "method": {"name": "r²SCAN+U (U = 2.4 eV on Ni)", "program": "dft", "known_error": "On oxides and halides with a U in our tests, it told rightly whether a magnet has a net moment or is an antiferromagnet in 158 of 184, missed measured ordered moments by 0.3 μB on average, and gave an order to 10 of 11 that really have none."}, "notes": ["The moments are spins alone, and a site's is that within a sphere whose radius is about 0.4 of its atom's shortest bond.", "The values with spin–orbit coupling rest on a further run, with no atom moved and the spins started along c. All the others leave it out. A small change in an actinide's spin doesn't show that the coupling matters little.", "A partly filled 5f shell has several states in r²SCAN, and a calculation can end in one that is up to 0.1 eV per atom above the lowest, with another gap and another ranking of the magnetic orders.", "The moments on neptunium are the spins alone, without the orbital moment, which opposes the spin and is usually as large or larger. The real moments on neptunium, and their order, may be quite different, or they may vanish.", "r²SCAN puts the filled 5f levels of neptunium too high and the empty ones too low, so the real gap may be much wider than r²SCAN's, as it was by 1.5 to 2 eV in our tests of three dioxides.", "With spin–orbit coupling a gap in r²SCAN+U is usually too narrow, so it needn't be nearer the real one than the gap without."], "caution": "Some of these results are doubtful; see the notes after them.", "structure": {"cell": {"a": 7.049, "b": 7.078, "c": 6.459}, "sites": [["Pb", "4k", 0, 0, 0.2408], ["Ni", "2b", 0.5, 0, 0], ["Np", "2c", 0.5, 0, 0.5], ["O", "4g", 0.2054, 0, 0], ["O", "4h", 0.1935, 0, 0.5], ["O", "8n", 0, 0.3158, 0.261]], "relaxed_in": "r²SCAN+U (U = 2.4 eV on Ni)", "starting_structure": "a calculated one from the Alexandria database"}, "values": {"magnetic_order": "antiferromagnetic", "kind_of_order_is_decided_in_this_method": true, "net_moment_μB_per_formula_unit": 0.0, "site_moments_μB": {"Ni": [1.7, -1.7], "Np": [1.03, -1.03]}, "with_spin_orbit": {"sizes_of_spin_moments_μB": {"Ni": 1.69, "Np": 0.96}}, "without_it_on_the_same_k_points": {"sizes_of_spin_moments_μB": {"Ni": 1.7, "Np": 1.03}}, "list_of_orders": [{"order": "the ground state's order (spins opposed in none of the Ni–Np pairs at 3.23 Å and half of the Ni–Ni pairs at 4.99 Å)", "energy_meV_per_magnetic_atom": -5.0}, {"order": "spins opposed in half of the Ni–Np pairs at 3.23 Å and half of the Ni–Ni pairs at 4.99 Å", "energy_meV_per_magnetic_atom": -3.7}, {"order": "spins opposed in all of the Ni–Np pairs at 3.23 Å and half of the Ni–Ni pairs at 4.99 Å", "energy_meV_per_magnetic_atom": -3.1}, {"order": "parallel spins", "energy_meV_per_magnetic_atom": 0}, {"order": "Ni opposed to Np (spins opposed in all of the Ni–Np pairs at 3.23 Å and none of the Ni–Ni pairs at 4.99 Å)", "energy_meV_per_magnetic_atom": 3.9}]}, "ground_state": {"method": "r²SCAN+U", "program": "dft", "energy_above_hull_meV_per_atom": 46}, "notes_on_the_results": {"notes": ["By their coarse meshes of k-points, the list's energies can be several meV off.", "Spins are parallel out to 3.23 Å, and opposed in half of the Ni–Ni pairs at 4.99 Å and in half of the Np–Np pairs at 4.99 Å. The spins form alternating (110) layers, 5.0 Å apart.", "This is the lowest state found from ten collinear starts. The list's distances and energies, per Ni or Np atom, are from rougher runs with fewer k-points, on the structure relaxed from parallel spins. With the full k-points, and relaxed only where that promised a gain, this state lies 4.7 meV per Ni or Np atom below parallel spins. Relaxing this order promised next to no gain, so its structure is the one to which the parallel start relaxed. The list leaves out further states, from +1.9 up."]}}